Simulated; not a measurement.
{"step": "cyclo[C(CH2CH3)CH2CH2CH2CH2]* → cyclo[C(CH2CH3)CH2CH2CH2CH]* + H*", "face": "Rh(211)", "about": "Part of a network of reactions for the thermal atomic layer deposition of Rh on itself. The slab was cut from the crystal at rev-vdW-DF2's lattice (a = 3.811 Å), and is 8.4 Å thick, with its lowest 50% of atoms held. It has (111) terraces three atoms wide, between (100) steps. In rev-vdW-DF2's tests of this slab with Cl, CO and an adatom, a finer k-mesh than the energies' moved an energy of adsorption by up to 0.02 eV (1.3%), a wider cell (where the site was the same) by 0.006 eV (0.4%), and more held layers by 0.03 eV (1.7%), where the percentages are of those energies' mean size. The clean slab has no moment in rev-vdW-DF2, but r²SCAN+rVV10 has a magnetic state that is 2 meV an atom lower, which isn't used.", "method": "Plane-wave PAW DFT in our DFT code. rev-vdW-DF2 made the structures and vibrations, from starts that learned potentials proposed, and r²SCAN+rVV10, optB88-vdW and RPBE are single points on those structures. optB88-vdW is close kin to rev-vdW-DF2, so their agreement shows little, and RPBE has no dispersion, so it binds large fragments too weakly. A star marks what is adsorbed. Each fragment is alone in its cell on a clean face, where a film that grows is crowded and rough. Energies are electronic, with no zero-point energy unless they say so. The slab is Rh72, with its lowest 36 atoms held, in a cell of 1.07 nm² by 25 Å, with a dipole correction. Its k-mesh is 2×2 shifted for structures and 3×3 for energies, which are extrapolated from a Gaussian smearing of 0.2 eV. Each energy had a search for lower electronic states. rev-vdW-DF2's also tested for a magnet, and the other methods have spin only where it found one. Wavenumbers are with the slab held still, so by the reduced mass the stretch of a bond to one of its atoms is too low, by up to about half where that atom is much the lighter. Reactants and products are each at their lowest found, and apart, from runs that aren't among those timed here. Atoms count as bonded within 1.22 times the sum of their covalent radii plus 0.1 Å, and hollows of different stacking aren't told apart.", "search": "The learned potential PET-MAD began 18 scans and 40 guesses with the bonds half made, and refined the lowest, which it also tried at 24 other places. Another learned potential climbed from 32 copies of the lowest tops. DFT tried 4 of the lowest paths, and a lower one may exist. Moves between sites and conformers are taken to be faster than the step. One calculator jumped between all these structures, which is the likely cause of any warning on its trajectory's energy.", "known_errors": ["Against 15 barriers of small molecules on Ru, Rh, Ir and NiAl, derived from measurements (three are those of functionals that match molecular beams, one of them RPBE), the mean absolute error was 0.41 eV (46% of the mean size) in rev-vdW-DF2, 0.50 (55%) in r²SCAN+rVV10, 0.35 (39%) in optB88-vdW and 0.16 (18%) in RPBE. On average rev-vdW-DF2 put the 7 from the gas 0.56 eV (77%) too low, the 5 splittings on the surface 0.29 eV (31%) too low and the 3 recombinations 0.28 eV (22%) too high. In rev-vdW-DF2, 29 differences between them of over 0.2 eV (0.87 on average) were 58% off, and 86% had the right sign. So rev-vdW-DF2 missed our pass mark (0.2 eV and 25%, with differences under 50% off and 85% right in sign). RPBE met it. Trends between faces are barely tested. No measured case had a halogen, a precursor or a large ligand, or was on Mo or a silicide.", "A random 162 steps were searched again on PET-MAD alone, about three times as hard and from another seed. In rev-vdW-DF2 its top was over 0.1 eV lower (about 14% of a typical barrier) in 24, and that much higher in 11. Only 10 of the lower ones were converged saddles that lead to the products, and those were at most 0.5 eV lower.", "As a test of the program alone, VASP made r²SCAN+rVV10 single points on the same structures for 1099 steps of smaller fragments without spin. Its barriers differed from our DFT code's by a mean 0.004 eV (0.6% of their mean size), and by at most 0.03."], "outcome": "The top is a saddle that was converged on DFT's forces, with a negative curvature along its mode. DFT relaxations from its two sides gave the structures before and after it. Those could stop at 0.05 eV/Å, so either may be a shelf and no true minimum.", "top_above_the_reactants_eV": {"rev-vdW-DF2": 0.05, "r²SCAN+rVV10": 0.05, "optB88-vdW": 0.07, "RPBE": 0.06, "range": "0.02 eV, of values near zero (0.02 eV without RPBE)"}, "reaction_energy_eV": {"rev-vdW-DF2": -0.7, "r²SCAN+rVV10": -0.75, "optB88-vdW": -0.68, "RPBE": -0.65, "range": "0.10 eV, 14% of their mean size (0.07 eV without RPBE)", "signs": "agree"}, "rates": {"about": "By transition-state theory, at kT/h over the highest in free energy of the top and the two sides, with no tunnelling, diffusion or count of equivalent paths. Where two fragments meet, a constant is per site, and is to be multiplied by both coverages. The adsorbate's atoms vibrate harmonically on a rigid slab, with imaginary modes and those under 50 cm⁻¹ raised to that, which understates the entropy of what is loosely bound.", "°C": [200, 300, 400], "forward": {"rev-vdW-DF2_zero_point_change_to_the_top_eV": -0.07, "rev-vdW-DF2_prefactor_over_the_top_at_300_°C_per_s": "7.1e+12", "log10_rate_constant_per_s": {"rev-vdW-DF2": [13.0, 13.1, 13.1], "r²SCAN+rVV10": [13.0, 13.0, 13.0], "optB88-vdW": [12.8, 12.9, 12.9], "RPBE": [12.9, 12.9, 13.0], "range": [0.2, 0.2, 0.2], "range_without_RPBE": [0.2, 0.2, 0.2]}}, "backward": {"rev-vdW-DF2_zero_point_change_to_the_top_eV": 0.0, "rev-vdW-DF2_prefactor_over_the_top_at_300_°C_per_s": "8.7e+12", "log10_rate_constant_per_s": {"rev-vdW-DF2": [4.8, 6.3, 7.3], "r²SCAN+rVV10": [4.3, 5.8, 6.9], "optB88-vdW": [4.8, 6.3, 7.3], "RPBE": [5.3, 6.6, 7.6], "range": [1.0, 0.8, 0.7], "range_without_RPBE": [0.5, 0.5, 0.4]}}}, "in_rev-vdW-DF2": {"apart": {"cyclo[C(CH2CH3)CH2CH2CH2CH2]*": "C to 1 Rh (×2); H to 1 Rh", "cyclo[C(CH2CH3)CH2CH2CH2CH]*": "C to 1 Rh; C to 2 Rh; H to 1 Rh", "H*": "H to 2 Rh"}, "along_the_path": {"before": {"eV_against_the_top_on_the_structures_mesh": -0.01, "parting_C18–H19_Å": 1.25, "bonded": "C to 1 Rh (×2); H to 1 Rh (×2)"}, "top": {"eV_against_the_top_on_the_structures_mesh": 0.0, "parting_C18–H19_Å": 1.42, "bonded": "C to 1 Rh (×2); H to 1 Rh; H to 2 Rh"}, "after": {"eV_against_the_top_on_the_structures_mesh": -0.37, "parting_C18–H19_Å": 2.77, "bonded": "C to 1 Rh (×2); H to 3 Rh"}}, "at_the_top": {"bonds_to_the_slab_Å": {"C8–Rh(s)": [2.14], "H10–Rh(s)": [2.0], "C18–Rh(s)": [2.27], "H19–Rh(s)": [1.75, 1.95]}, "own_bonds_Å": {"C1–C5": 1.52, "C5–C8": 1.52, "C8–C9": 1.52, "C9–C12": 1.54, "C12–C15": 1.54, "C8–C18": 1.46, "C15–C18": 1.53}, "bader_charge_e": 0.01, "bader_charges_e": {"C1": 0.02, "C5": 0.05, "C8": -0.08, "C9": 0.01, "C12": 0.03, "C15": 0.05, "C18": -0.08}, "work_function_eV": {"clean": 5.15, "with_it": 4.14}, "d_band_centre_of_the_bonded_atoms_when_clean_eV": -1.59, "largest_move_of_a_slab_atom_Å": 0.17, "wavenumbers_cm-1": "439i 47 52 66 79 147 159 196 229 258 263 340 411 515 566 597 711 739 795 829 836 896 921 949 997 1013 1028 1048 1074 1099 1125 1153 1182 1205 1232 1249 1269 1289 1314 1327 1349 1403 1413 1418 1423 1433 1434 1458 2508 2838 2867 2883 2896 2899 2920 2966 2974 2998 3009 3021", "structure_Å": "C1 0.00 0.00 2.63; H2 0.89 -0.20 3.25; H3 0.23 -0.33 1.60; H4 -0.82 -0.64 3.00; C5 -0.42 1.47 2.68; H6 -1.37 1.60 2.12; H7 -0.66 1.73 3.73; C8 0.58 2.50 2.18; C9 0.29 3.95 2.53; H10 -0.53 4.46 1.92; H11 -0.12 3.99 3.56; C12 1.63 4.69 2.42; H13 1.78 5.07 1.39; H14 1.70 5.56 3.10; C15 2.68 3.61 2.73; H16 3.65 3.81 2.25; H17 2.86 3.54 3.82; C18 2.03 2.31 2.29; H19 2.70 1.96 1.08; H20 2.38 1.38 2.77; Rh(s) 1.24 2.28 0.16; Rh(s) -0.87 3.97 0.01; Rh(s) 3.38 0.50 -0.01"}}, "run_times": ["a search for a fragment's poses with the learned potential PET-MAD (92 atoms): 798 s on 16 vCPUs (AMD EPYC).", "a search for a step's saddles with the learned potential PET-MAD (92 atoms): 1,317 s on 16 vCPUs (AMD EPYC).", "rev-vdW-DF2 search for a saddle and its ends in our DFT code, with the learned potential PET-MAD choosing the steps, 2 runs (92 atoms): 753 to 1,998 s each on 16 vCPUs (AMD EPYC, Intel Xeon).", "rev-vdW-DF2 relaxation of a slab in our DFT code (72 atoms): 34 s on 16 vCPUs (AMD EPYC).", "rev-vdW-DF2 single point on a slab in our DFT code, with a search for lower electronic states, 3 runs (72 to 92 atoms): 25 to 746 s each on 16 vCPUs (AMD EPYC).", "r²SCAN+rVV10 single point on a slab in our DFT code, with a search for lower electronic states, 2 runs (72 to 92 atoms): 122 to 246 s each on 16 vCPUs (AMD EPYC).", "optB88-vdW single point on a slab in our DFT code, with a search for lower electronic states, 2 runs (72 to 92 atoms): 38 to 75 s each on 16 vCPUs (AMD EPYC, Intel Xeon).", "RPBE single point on a slab in our DFT code, with a search for lower electronic states, 2 runs (72 to 92 atoms): 29 to 123 s each on 16 vCPUs (AMD EPYC, Intel Xeon).", "searches for saddles and their ends with a learned potential, and not DFT (92 atoms): 29 s on one shared H100.", "rev-vdW-DF2 force constants of an adsorbate by finite differences in our DFT code, 4 runs (92 atoms): 819 to 1,671 s each on 16 vCPUs (AMD EPYC, Intel Xeon)."]}